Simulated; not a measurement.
{"formula": "FeCl2", "space_group": "C2/m", "property": "altermagnetism and spin splitting", "method": {"name": "r²SCAN+U+rVV10 (U = 2.5 eV on Fe)", "program": "dft", "known_error": "Its classing of a given order agreed with a second analysis for all 137 antiferromagnets in our tests, so it is as sure as the calculated order and structure."}, "notes": ["These values belong to the calculated collinear order, which may well not be the real one, and another order would have others.", "The remaining notes are on the crystal's structure and ground state.", "In our tests on five chlorides and bromides, the gap in r²SCAN with a U was up to 1.5 eV too narrow.", "r²SCAN+U+rVV10 can choose the wrong magnetic order, or give one to a crystal that really has none.", "With a U, an order of the d orbitals can distort a crystal far more than it really does."], "caution": "The crystal's structure or ground state is in some doubt; see the notes after the results.", "values": {"is_altermagnet": false, "largest_spin_moment_within_a_sphere_μB": 3.62}, "measured": ["Measured on FeCl2 (hexagonal, R-3m): ordered moment 4.4 μB (for Fe, neutron diffraction)."], "structure": {"cell": {"a": 6.283, "b": 3.543, "c": 6.211, "beta": 110.33}, "sites": [["Fe", "2a", 0, 0, 0], ["Cl", "4i", 0.2529, 0, 0.7629]], "relaxed_in": "r²SCAN+U+rVV10 (U = 2.5 eV on Fe)", "starting_structure": "a calculated one from the Materials Project"}, "ground_state": {"method": "r²SCAN+U+rVV10", "program": "dft", "energy_above_hull_meV_per_atom": 0, "magnetic_order": "antiferromagnetic"}, "notes_on_the_results": {"notes": ["In the calculated order, spins are parallel out to 3.61 Å, and opposed in half of the Fe–Fe pairs at 6.17 Å and in all at 6.21 Å. The real crystal's pattern can be another.", "It isn't an altermagnet, since a translation takes one spin's atoms to the other's, which makes the two spins' bands the same at every k-point. None of the orders that were searched is one.", "The remaining notes are on the crystal's structure and ground state.", "The crystal's relaxation began in space group R-3m with 3 atoms in the primitive cell, and didn't keep that symmetry.", "Learned potentials relaxed some other structures of this formula and put them higher, and DFT didn't calculate them, so one may still be lower."]}}